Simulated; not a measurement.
{"formula": "K2SeBr6", "space_group": "Fm-3m", "property": "spin–orbit splittings at the band edges", "method": {"name": "r²SCAN with spin–orbit coupling", "program": "dft", "known_error": "In our tests on 11 semiconductors with no atom heavier than tellurium, r²SCAN's split-off energies were typically 5% under the measured ones (in Carrier and Wei, arXiv:cond-mat/0403409), while its gaps are usually too narrow, and its spin splittings have had only one test against measurement (Sakano et al., arXiv:1205.3005)."}, "notes": ["The bands, and so the gap, were made self-consistent with spin–orbit coupling, with no atom moved.", "The crystal has an inversion, which with time reversal keeps every level twofold, so no band's spins are split.", "The remaining notes are on the crystal's structure and ground state.", "A real form can lie above another if it is made at high pressure or temperature. DFT can also misrank two forms, as r²SCAN puts rutile above anatase, and hcp Co above bcc.", "The gap of a halide in r²SCAN+rVV10 is typically 25 to 35% too narrow, by our tests."], "structure": {"cell": {"a": 10.357}, "sites": [["K", "8c", 0.25, 0.25, 0.25], ["Se", "4a", 0, 0, 0], ["Br", "24e", 0.2482, 0, 0]], "relaxed_in": "r²SCAN+rVV10", "starting_structure": "a measured one from the Crystallography Open Database"}, "values": {"r²SCAN_gap_without_the_coupling_eV": 1.79, "r²SCAN_gap_with_the_coupling_eV": 1.69, "valence_top_at": "Γ", "conduction_bottom_at": "L", "valence_split_off_energy_eV": 0.27, "valence_spin_splitting_meV": 0, "valence_spin_splitting_coefficient_α_eV_Å": 0, "conduction_spin_splitting_meV": 0, "conduction_spin_splitting_coefficient_α_eV_Å": 0}, "ground_state": {"method": "r²SCAN+rVV10", "program": "dft", "energy_above_hull_meV_per_atom": 8, "magnetic_order": "none"}, "notes_on_the_results": {"notes": ["Without the coupling, the valence edge at Γ is a threefold level. With it, the edge there is fourfold, counting spins, and a twofold level lies 270 meV lower, which is the split-off energy.", "Without the coupling, the conduction edge isn't a threefold level that lies clear of the other bands, so it gets no split-off energy.", "The remaining notes are on the crystal's structure and ground state.", "The crystal lies 8 meV per atom above another structure of this formula, one built by analogy with a form of K₂TeBr₆, in space group P2_1/c."]}, "run_times": {"this_property": ["r²SCAN single point, 2 runs (9 atoms): 7 s (4×4×4 k-mesh) and 10 s (5×5×5 k-mesh) on 4 vCPUs (AMD EPYC).", "r²SCAN single point with band energies, 2 runs (9 atoms, 4×4×4 k-mesh): 9 s (bands at 5 k-points) and 10 s (bands at 21 k-points) on 4 vCPUs (AMD EPYC).", "r²SCAN+SOC single point with band energies (9 atoms, 4×4×4 k-mesh, with a search for the band edges over many further k-points): 8 s on 16 vCPUs (AMD EPYC).", "Together these used 4.5 vCPU-minutes."]}}